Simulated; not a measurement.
{"property": "adsorption energy", "adsorbate": "SiH2(NMe2)2", "adsorbate_name": "bis(dimethylamino)silane", "adsorbate_formula": "C4H14N2Si", "surface": "bare Rh(111)", "series": ["Adsorption of the dimethylaminosilanes on bare Rh(111), changing the number of amino groups", "Adsorption of the disubstituted silanes, SiH2X2, on bare Rh(111), changing the group X", "Adsorption of SiH2(NMe2)2 on the close-packed faces of bare metals, changing the metal"], "definition": "The energy of the slab with one adsorbate, less those of the relaxed clean slab and the free adsorbate, so that a negative one means binding. It has no zero-point, thermal or spin–orbit term.", "method": "Plane-wave PAW DFT, with a dipole correction and Gaussian smearing of 0.2 eV, extrapolated to none. r²SCAN+rVV10 relaxed the slabs at a cutoff of 570 eV with a shifted 2×2 mesh, and their energies are single points with a Γ-centred 3×3 mesh. rev-vdW-DF2 and vdW-DF2 each relaxed the lowest structure and its references again, with no search of its own (so a looser form may be lower in it) and with the slab scaled to its own lattice, at 510 eV (570 for vdW-DF2). The free adsorbate is in a box, at Γ with 0.01 eV of smearing, relaxed from a conformer that the learned potential OrbMol chose. The DFT code's cutoffs are the middle of a smooth edge, and its single points have its search for lower electronic states. The slab's runs have no spin, though r²SCAN+rVV10 would lower the clean one's free energy at this smearing by 0.10 eV by making it magnetic, which is probably an artefact.", "slab": "The slab was cut from the bulk crystal, with 4 atomic layers. The lowest 2 are held at the bulk's places. Its cell has 64 Rh, and one adsorbate on one side, which is 1.01 per nm².", "search": "The learned potential PET-MAD with D3 and another learned potential proposed poses from 240 starts and 48 further moves. DFT took a few steps in 12 trials, and went on to relax 5. The search was for the whole molecule, and didn't look for its reactions, whose products may lie much lower. Starts were put in contact, so a barrier may lie between the gas and a structure here.", "known_errors": "Against 16 measured energies of NH₃ and small organic molecules on Cu, Ag, Au and Pt, r²SCAN+rVV10 failed our check. It missed them by 0.22 eV on average (31% of their mean), always binding too strongly, and changes between like cases by 0.22 eV (42%). The other methods' errors in the energies were 11% in rev-vdW-DF2, 34% in vdW-DF2 and 55% in RPBE (4 cases). None of those adsorbates had Si. Against the RPA on its own structures, on Cu, Ru, Mo and TiN, r²SCAN+rVV10 bound molecules more strongly by 0.42 eV on average (44%, in 38 cases), and atoms and radicals by 0.45 eV (12%, in 17). rev-vdW-DF2 did so by 21% and 13%. In 70 random cases, two searches that were at least as thorough as this one differed by over 0.05 eV in five (by up to 1.2 eV, or about 50%), and in a sixth only one of them found a minimum with the molecule whole. So a lower structure is missed in a few per cent or more. In 25 cases, 1.3 to 2 times the area moved the energy by 0.02 eV on average (1%), and 0.19 at most. On ten metallic faces two more held layers moved CO's and O's energies by 0.06 eV on average (2%), and by 0.13 at most.", "adsorption_energy_eV": {"r²SCAN+rVV10": -1.27, "rev-vdW-DF2": -1.05, "vdW-DF2": -0.79}, "agreement": "The 3 functionals agree on the sign. They span 0.48 eV, or 38% of r²SCAN+rVV10's value.", "lower_product_from_another_start": {"about": "So in r²SCAN+rVV10 the whole adsorbate is at best metastable. The barrier to this wasn't calculated and may be high, and other products may lie lower.", "binding": "It is split into C4H12N2Si (bonded to the surface's Rh) and 2 × H (bonded to the surface's Rh). Within the adsorbate 2 Si–H bonds opened.", "energy_from_the_same_zero_eV": {"r²SCAN+rVV10": -4.43, "rev-vdW-DF2": -3.9, "vdW-DF2": -2.27}}, "log10_of_the_desorption_rate_per_s": {"about": "Only an estimate, which takes the binding energy for the barrier. Its prefactor of 1e16 per second is assumed, and could be off by two or three powers of ten. Each 0.1 eV of error in the energy is about another, and r²SCAN+rVV10 mostly binds too strongly, so the true rate is probably higher, and may lie outside the range. A reaction may come first.", "150 °C": {"r²SCAN+rVV10": 1, "range_over_the_functionals": [1, 7]}, "300 °C": {"r²SCAN+rVV10": 5, "range_over_the_functionals": [5, 9]}}, "in_r²SCAN+rVV10": {"geometry": {"about": "A bond here is a distance within 0.4 Å of the sum of two covalent radii, or 0.3 Å with H, and a partial one within about 0.7 Å.", "binding": "Its H is near enough to the surface's Rh for a long or partial bond.", "bonds_to_the_surface": {"adsorbate H (which had bonds to 1 C) to surface Rh": {"ang": [2.06], "bond_index_ICOBI": [0.06]}}, "height_of_its_lowest_C_over_the_outermost_Rh_ang": 3.17, "its_most_changed_bonds_free_and_adsorbed_ang": {"C–H": [[1.097, 1.132], [1.097, 1.131], [1.097, 1.131], [1.097, 1.131]], "Si–N": [[1.712, 1.731], [1.712, 1.73]], "C–N": [[1.448, 1.434], [1.448, 1.434], [1.446, 1.434], [1.446, 1.434]]}, "largest_move_in_the_slab_but_for_H_ang": {"Rh": 0.03}, "shortest_distance_to_its_periodic_images_ang": 4.12}, "parts_of_the_energy_eV": {"straining_the_slab": 0.02, "straining_the_adsorbate": 0.15, "between_its_periodic_images_without_the_slab": -0.01, "joining_the_two_in_those_shapes": -1.43}, "rVV10's_term_within_the_whole_eV": -0.67, "bader_charges_e": {"net_on_the_adsorbate's_atoms": 0.17, "at_its_closest_bonds_before_and_after": {"adsorbate H (which had bonds to 1 C)": [-0.02, -0.03], "surface Rh": [-0.06, -0.05]}}, "dipole_of_the_free_adsorbate_debye": 0.91, "work_function_clean_and_covered_eV": [5.23, 4.19], "d_band_centre_of_the_clean_site_from_the_fermi_level_eV": {"Rh": -1.91}, "other_relaxed_structures": [{"binding": "Its H is near enough to the surface's Rh for a long or partial bond.", "closest_bonds": ["adsorbate H (which had bonds to 1 C) to surface Rh, 2.05 Å"], "energy_from_the_same_zero_eV": -1.19}], "structure": {"about": "In Å, from the slab's nearest atom, with z along the outward normal.", "cell_ang": [[10.714, 0.0, 0.0], [-5.357, 9.279, 0.0], [0.0, 0.0, 27.0]], "adsorbate": ["Si 1.34 2.31 4.46", "H 2.60 2.31 5.24", "H 0.08 2.31 5.24", "C 2.54 0.18 3.15", "N 1.34 0.79 3.63", "C 0.14 0.18 3.15", "H 3.43 0.60 3.62", "H 2.52 -0.91 3.29", "H 2.66 0.35 2.04", "H 0.15 -0.91 3.29", "H -0.75 0.60 3.62", "H 0.01 0.35 2.04", "C 2.54 4.45 3.16", "N 1.34 3.84 3.64", "C 0.14 4.45 3.15", "H 2.52 5.54 3.30", "H 3.43 4.03 3.63", "H 2.67 4.29 2.05", "H -0.75 4.03 3.62", "H 0.01 4.28 2.04", "H 0.15 5.54 3.30"], "nearest_atoms_of_the_slab": ["Rh 0.00 0.00 0.00", "Rh 2.70 0.00 0.00", "Rh 0.00 4.64 0.00", "Rh 2.70 4.64 0.00", "Rh 1.35 2.32 -0.04", "Rh -1.34 2.32 -0.03", "Rh 4.04 2.32 -0.03", "Rh -2.68 0.00 -0.03", "Rh -2.68 4.64 -0.03", "Rh 5.37 0.00 -0.03", "Rh 5.37 4.64 -0.03", "Rh 1.35 -2.33 -0.03", "Rh -1.33 -2.32 -0.02", "Rh 1.35 6.97 -0.03", "Rh 4.03 -2.32 -0.02"]}}, "as_the_other_functionals_relaxed_it": {"rev-vdW-DF2": {"lattice_longer_by_percent": 0.6, "distance_from_its_H_to_Rh_ang": 2.12}, "vdW-DF2": {"lattice_longer_by_percent": 4.3, "distance_from_its_H_to_Rh_ang": 2.4}}, "orbital_levels_from_the_vacuum_eV": {"about": "An empty level within 1.2 eV of the vacuum is left out.", "r²SCAN+rVV10": {"free_adsorbate": {"highest_filled": -5.19}}}, "runs_below": "They are those on the slab with its adsorbate, and any that ran out of memory. The references' had like inputs, and are left out with their warnings. The first steps were stopped after six on purpose, which the DFT code can call a failure.", "run_times": ["relaxations with a learned potential, and not DFT (85 atoms): 39 s on one shared H100.", "search for poses with the learned potential PET-MAD-S 1.6.0 and D3 (85 atoms): 1,226 s on 16 vCPUs (Intel Xeon).", "r²SCAN+rVV10 first steps from several poses in the DFT code, 4 runs (85 atoms): 478 to 929 s each on 8 vCPUs (AMD EPYC, Intel Xeon).", "r²SCAN+rVV10 relaxation, 4 runs (85 atoms): 411 to 965 s each on 8 vCPUs (AMD EPYC, Intel Xeon).", "r²SCAN+rVV10 single point, 4 runs (85 atoms): 672 to 1,210 s each on 8 vCPUs (AMD EPYC, Intel Xeon).", "rev-vdW-DF2 relaxation, 2 runs (85 atoms): 121 to 261 s each on 8 vCPUs (AMD EPYC).", "rev-vdW-DF2 single point, 2 runs (85 atoms): 128 to 187 s each on 8 vCPUs (AMD EPYC, Intel Xeon).", "vdW-DF2 relaxation, 2 runs (85 atoms): 568 to 767 s each on 8 vCPUs (Intel Xeon).", "vdW-DF2 single point, 2 runs (85 atoms): 96 to 123 s each on 8 vCPUs (AMD EPYC)."]}